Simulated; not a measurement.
{"formula": "Cd5SeS4", "space_group": "R3m", "property": "dielectric response", "method": {"name": "r²SCAN perturbation theory for the field, and r²SCAN+rVV10 finite displacements for the vibrations, at 0 K", "program": "dft", "known_error": "In our tests against measurements, in r²SCAN, electronic permittivities of main-group and closed-shell compounds were typically 4% too high (65 crystals), and static ones under 20 were 4% off (85, mostly measured at room temperature)."}, "notes": ["In our tests on crystals that have gaps under 1.5 eV and no Pb or Bi, the electronic permittivity was up to 40% off.", "The indices and the reflectance, at normal incidence, hold well below the gap and above the vibrations, and the polarisability is by Clausius and Mossotti's relation. A single permittivity is a mean over directions, and the single index and the reflectance follow from the mean electronic permittivity. The principal indices are listed lowest first, and the birefringence is their spread.", "Tensors have x along a and y in the plane of a and b, and a Born tensor is that of the atom at its site's listed position, with a row for each direction of the field. An element's sites are numbered in the structure's order.", "The listed frequencies are harmonic, at Γ and transverse, with each degenerate set given once. Stability away from Γ wasn't calculated.", "The static permittivity is for a cell that keeps its shape, so it leaves out any part from a piezoelectric strain.", "The remaining notes are on the crystal's structure and ground state.", "The gap in r²SCAN+rVV10 is typically 20 to 30% too narrow, by our tests."], "caution": "Some of these results are doubtful; see the notes after them.", "structure": {"cell": {"a": 4.171, "c": 51.13}, "sites": [["Cd", "3a", 0, 0, 0], ["Cd", "3a", 0, 0, 0.1965], ["Cd", "3a", 0, 0, 0.3987], ["Cd", "3a", 0, 0, 0.5955], ["Cd", "3a", 0, 0, 0.7976], ["Se", "3a", 0, 0, 0.6471], ["S", "3a", 0, 0, 0.0494], ["S", "3a", 0, 0, 0.2461], ["S", "3a", 0, 0, 0.4483], ["S", "3a", 0, 0, 0.8472]], "relaxed_in": "r²SCAN+rVV10", "starting_structure": "a calculated one from the Alexandria database"}, "values": {"static_permittivity": 9.13, "electronic_permittivity": 5.7, "ionic_permittivity": 3.43, "refractive_index": 2.39, "principal_refractive_indices": [2.384, 2.391, 2.391], "birefringence": 0.007, "reflectance_below_the_gap": 0.168, "electronic_polarisability_Å3_per_formula_unit": 37.4, "static_permittivity_tensor": [[9.15, 0, 0], [0, 9.15, 0], [0, 0, 9.11]], "electronic_permittivity_tensor": [[5.72, 0, 0], [0, 5.72, 0], [0, 0, 5.68]], "born_charges_e": [{"site": "Cd1", "mean": 2.14, "tensor": [[2.17, 0, 0], [0, 2.17, 0], [0, 0, 2.07]]}, {"site": "Cd2", "mean": 2.21, "tensor": [[2.2, 0, 0], [0, 2.2, 0], [0, 0, 2.24]]}, {"site": "Cd3", "mean": 2.22, "tensor": [[2.21, 0, 0], [0, 2.21, 0], [0, 0, 2.25]]}, {"site": "Cd4", "mean": 2.17, "tensor": [[2.18, 0, 0], [0, 2.18, 0], [0, 0, 2.17]]}, {"site": "Cd5", "mean": 2.22, "tensor": [[2.2, 0, 0], [0, 2.2, 0], [0, 0, 2.25]]}, {"site": "Se", "mean": -2.06, "tensor": [[-2.09, 0, 0], [0, -2.09, 0], [0, 0, -1.99]]}, {"site": "S1", "mean": -2.23, "tensor": [[-2.22, 0, 0], [0, -2.22, 0], [0, 0, -2.24]]}, {"site": "S2", "mean": -2.23, "tensor": [[-2.23, 0, 0], [0, -2.23, 0], [0, 0, -2.24]]}, {"site": "S3", "mean": -2.22, "tensor": [[-2.2, 0, 0], [0, -2.2, 0], [0, 0, -2.26]]}, {"site": "S4", "mean": -2.22, "tensor": [[-2.2, 0, 0], [0, -2.2, 0], [0, 0, -2.25]]}], "infrared_active_frequencies_cm-1": [25, 28, 35, 38, 78, 82, 127, 130, 180, 193, 232, 238, 244, 249, 250, 296, 297, 299], "permittivity_that_each_adds": [0.0, 0.0, 0.0, 0.0, 0.0, 0.0, 0.0, 0.01, 0.51, 0.53, 1.71, 0.0, 0.07, 0.0, 0.59, 0.0, 0.0, 0.0], "other_optical_frequencies_cm-1": [], "highest_polar_longitudinal_frequency_cm-1": 299}, "ground_state": {"method": "r²SCAN+rVV10", "program": "dft", "energy_above_hull_meV_per_atom": 7, "magnetic_order": "none"}, "notes_on_the_results": {"notes": ["The least direct gap is only 1.16 eV in r²SCAN, whose gaps are usually too narrow, so the electronic permittivity and the figures that follow from it may be too large. In our tests r²SCAN's ε∞ was 7% above measurement in GaAs, but 29% in Cu₂O, whose band edge has d states.", "Of the 3.43 that the ions add to the mean permittivity, 1.71 comes from the vibration at 232 cm⁻¹ (kinetic energy 78% S and 21% Cd), 0.59 from that at 250 cm⁻¹ (74% S and 17% Cd) and 0.53 from that at 193 cm⁻¹ (62% Se and 32% Cd). The lowest vibration that adds 0.1 or more is at 180 cm⁻¹ (61% Se and 38% Cd), and adds 0.51. The polar vibrations' mean frequency, weighted by what each adds and taken over inverse squares, is 217 cm⁻¹.", "The lowest optical vibration's kinetic energy is 71% Cd and 20% Se, and the highest one's 94% S."]}, "run_times": {"this_property": ["r²SCAN+rVV10 finite-difference Γ-point phonons with their ground state (10 atoms, 121 k-points): 5.7 min on 4 vCPUs (Intel Xeon 6975P-C).", "r²SCAN DFPT permittivity and Born charges with their ground state (10 atoms, 121 k-points, further k-points of its own for the field's response): 65 s on 16 vCPUs (AMD EPYC).", "Together these used 40 vCPU-minutes."]}}